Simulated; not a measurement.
{"formula": "SrIrGe2", "space_group": "Cmcm", "property": "Bader charges", "method": {"name": "r²SCAN, with Bader's analysis of the density", "program": "our DFT code", "known_error": "In our tests on over 100 crystals, our DFT code's and VASP's mean charges of an element differed by 0.01 e in the median, and by about 0.3 e at most, in perchlorates, where our DFT code's match a calculation with all the electrons."}, "notes": ["A Bader charge is not an oxidation state: in a salt it's usually smaller, and in an alloy it also counts how the atoms share the space.", "Our own script averages the atoms' charges, and gives any maximum of the density on a bond between two like atoms of a non-metal or metalloid to those atoms.", "Electrons between the atoms, as in an electride, count as an atom's unless the density has a maximum there.", "The values leave out spin–orbit coupling."], "caution": "The crystal's structure or ground state is in some doubt; see the notes after the results.", "values": {"mean_charges_e": {"Sr": 1.38, "Ir": -1.25, "Ge": -0.07}, "mean_basin_volumes_Å3": {"Sr": 19.0, "Ir": 23.6, "Ge": 20.9}}, "structure": {"cell": {"a": 4.078, "b": 11.66, "c": 7.106}, "sites": [["Sr", "4c", 0, 0.0591, 0.25], ["Ir", "4c", 0, 0.7858, 0.25], ["Ge", "8f", 0, 0.3336, 0.0502]], "relaxed_in": "r²SCAN", "starting_structure": "a calculated one from the Alexandria database"}, "ground_state": {"method": "r²SCAN", "program": "our DFT code", "energy_above_hull_meV_per_atom": 63, "magnetic_order": "none"}, "notes_on_the_results": {"notes": ["The remaining notes are on the crystal's structure and ground state.", "Another structure of this formula, one from Alexandria in space group Cmcm too but with its atoms arranged differently, lies 53 meV per atom below the crystal."]}, "run_times": {"this_property": ["Our DFT code, r²SCAN single point with Bader charges (8 atoms, 540 k-points): 24 s on 4 vCPUs (AMD EPYC)."]}}